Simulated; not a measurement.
{"formula": "Pu4PI5", "space_group": "C2/m", "property": "magnetic ground state among collinear orders", "method": {"name": "r²SCAN+rVV10", "program": "dft", "known_error": "On compounds of Ce, Yb and the actinides in our tests, it told rightly whether a magnet has a net moment or is an antiferromagnet in 29 of 41, and gave moments to 30 of 43 that have no magnetic order."}, "notes": ["The moments are spins alone, and a site's is that within a sphere whose radius is about 0.4 of its atom's shortest bond.", "A label such as Pu1 counts that element's sites, in the structure's order.", "The values with spin–orbit coupling rest on a further run, with no atom moved and the spins started along c. All the others leave it out. A small change in an actinide's spin doesn't show that the coupling matters little.", "The polarisation is averaged over about 0.1 eV.", "A partly filled 5f shell has several states in r²SCAN, and a calculation can end in one that is up to 0.1 eV per atom above the lowest, with another gap and another ranking of the magnetic orders. In our tests, r²SCAN's volumes for metals with moments on plutonium ran from 6% too small to 10% too large.", "The moments on plutonium are the spins alone, without the orbital moment, which opposes the spin and is usually as large or larger. The real moments on plutonium, and their order, may be quite different, and in many such metals they vanish. With five 5f electrons plutonium's real moment is about 1 μB at most, and with six it is zero, so a larger spin here doesn't mean a larger real moment.", "Without a U, r²SCAN+rVV10 can turn an insulating oxide or halide with moments into a metal.", "r²SCAN+rVV10 can give a metal moments that are too large, or that the real one lacks, and can choose the wrong order."], "caution": "Some of these results are doubtful; see the notes after them.", "values": {"magnetic_order": "ferromagnetic", "kind_of_order_is_decided_in_this_method": false, "net_moment_μB_per_formula_unit": 23.99, "magnetisation_T": 0.8, "site_moments_μB": {"Pu1": 5.23, "Pu2": 5.18, "P": -0.14, "I3": -0.03}, "with_spin_orbit": {"sizes_of_spin_moments_μB": {"Pu": 5.0}, "net_spin_moment_μB_per_formula_unit": 23.32}, "without_it_on_the_same_k_points": {"sizes_of_spin_moments_μB": {"Pu": 5.21}, "net_spin_moment_μB_per_formula_unit": 23.99}, "list_of_orders": [{"order": "spins opposed in none of the Pu2–Pu2 pairs at 3.80 Å, none of the Pu1–Pu2 pairs at 4.00 Å, all of the Pu1–Pu1 pairs at 4.74 Å, all of the Pu2–Pu2 pairs at 5.03 Å, all of the Pu1–Pu2 pairs at 6.50 Å and all of the Pu2–Pu2 pairs at 6.58 Å", "energy_meV_per_magnetic_atom": -13.5}, {"order": "spins opposed in none of the Pu2–Pu2 pairs at 3.80 Å, none of the Pu1–Pu2 pairs at 4.00 Å, all of the Pu1–Pu1 pairs at 4.74 Å, none of the Pu2–Pu2 pairs at 5.03 Å, all of the Pu1–Pu2 pairs at 6.50 Å and none of the Pu2–Pu2 pairs at 6.58 Å", "energy_meV_per_magnetic_atom": -1.6}, {"order": "parallel spins", "energy_meV_per_magnetic_atom": 0}]}, "structure": {"cell": {"a": 19.09, "b": 4.242, "c": 8.829, "beta": 103.06}, "sites": [["Pu", "4i", 0.1511, 0, 0.0709], ["Pu", "4i", 0.5004, 0, 0.2153], ["P", "2a", 0, 0, 0], ["I", "2c", 0, 0, 0.5], ["I", "4i", 0.3286, 0, 0.1881], ["I", "4i", 0.3305, 0, 0.6558]], "relaxed_in": "r²SCAN+rVV10", "starting_structure": "a calculated one from the Alexandria database"}, "ground_state": {"method": "r²SCAN+rVV10", "program": "dft", "energy_above_hull_meV_per_atom": 19}, "notes_on_the_results": {"notes": ["By their coarse meshes of k-points, the list's energies can be several meV off.", "The magnetic order is undecided, since the lowest states are too close to rank with confidence. One of them has opposed spins and no net moment, and the values are for another. The pairs that I bridges at over 140° are Pu–I–Pu at 6.50 Å (166°) and 6.58 Å (180°).", "This is the lowest state found from 26 collinear starts. The list's distances and energies, per Pu, are from rougher runs with fewer k-points, on the structure relaxed from parallel spins. With the two compared states relaxed and with the full k-points, the best other state lies 1.8 meV per Pu higher. The list leaves out further states, from +0.2 up.", "The minority spin has a gap of 2.37 eV, with the Fermi level within 0.05 eV of its upper edge. DFT can miss strong correlation in the 5f bands of plutonium, so the real states at the Fermi level may be quite different.", "Spin–orbit coupling takes the ground state's density of states at the Fermi level from 1.14 to 1.43 per eV per atom. So large a change may come from a sharp peak, and is then unreliable."]}}